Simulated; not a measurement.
{"reaction": "BCl2(acac) → BCl2 + acac", "what": "Loss of acac from (acetylacetonato)dichloroborane as a radical, in the gas", "ligands": {"acac": "acetylacetonato"}, "about": "Each species is calculated as one uncharged molecule in vacuum, in its lowest form found, whatever its form in a real solid, liquid or vapour. Molecules are chosen to fill series, and some have never been made.", "series": ["Loss of acac from MCl2(acac) as a radical, in the gas", "Loss of X from BCl2X as a radical, in the gas"], "method": {"program": "The DFT code, in Gaussian basis sets, with all electrons and scalar relativity (X2C).", "structures": "Shapes, conformers and spins were searched with the learned potential OrbMol-v2. The lowest few of each spin were then relaxed in PBE0-D3(BJ), which also gave the harmonic vibrations. That used x2c-TZVPPall on C and H, and the energies' basis on other atoms.", "energies": "Single points on those structures, each with a search for lower electronic states, in x2c-TZVPPall (quadruple zeta from K on) with added diffuse functions, and with no counterpoise correction. Open shells are unrestricted, and so is a singlet where that lowers it. Each species has the spin that is lowest in ωB97M-V, which is the main method. ωB97M(2) is a double hybrid.", "CCSD(T)": "On restricted Hartree–Fock orbitals, in x2c-TZVPPall, plus MP2's change on going to x2c-QZVPPall with added diffuse functions. Hf to Hg instead have cc-pwCVTZ-PP and cc-pwCVQZ-PP, with core potentials. The valence is correlated, with any shells just under it, and the rest is frozen. It isn't extrapolated to a complete basis.", "thermal_terms": "An ideal gas at 1 bar, of rigid rotors with PBE0-D3(BJ)'s unscaled harmonic vibrations. The entropy of modes under about 100 cm⁻¹ is damped by Grimme's formula. Only one conformer counts, so entropies and free energies of floppy molecules are rough. All the methods share these terms, and the spin–orbit shift.", "charges_and_bond_orders": "Intrinsic charges and spin populations come from the DFT code's own form of intrinsic atomic orbitals, and bond orders are Wiberg–Mayer indices in similar orbitals.", "spin_orbit_coupling": "Only degenerate radicals' first-order lowering is counted, from their PBE0 orbitals, or for a free atom from the DFT code's built-in PBE atom."}, "check_against_measurements": "This reaction counts as unchecked, as the check had too few cases like it. On 36 measured main-group bond enthalpies (nearly all to H, halogens or alkyls, and none of them to Ga or In), ωB97M-V is off by a mean of 10 kJ/mol (3.1%), and passes the marks that were set beforehand.", "check_of_the_search": "Of 139 random reactions that were searched again, with 2.5 times the effort and other random starts, 0 of 263 species and 2 of 32 saddles came out over 4 kJ/mol lower. The largest fall in a barrier was 41 kJ/mol (13%). The reaction enthalpies moved by a mean of 0.1 kJ/mol (0.04%). That leaves out 1 whose repeat hadn't ended.", "products_less_reactants": {"enthalpy_at_298_K_kJ_per_mol": {"ωB97M-V": 568.2, "PBE0-D3(BJ)": 550.1, "r²SCAN-D4": 535.4, "ωB97M(2)": 566.2, "CCSD(T)": 554.9}, "agreement": "The 5 values agree on its sign. They span 33 kJ/mol, or 6% of ωB97M-V's.", "its_parts_kJ_per_mol": {"ωB97M-V electronic energy": 584.0, "spin–orbit shift": 0.0, "PBE0-D3(BJ) zero-point energy": -20.7, "heating to 298 K": 4.9}, "PBE0-D3(BJ)_entropy_at_298_K_J_per_mol_K": 218, "ωB97M-V_Gibbs_energy_at_1_bar_kJ_per_mol": {"298 K": 503, "500 K": 458, "700 K": 414}, "D3(BJ)_dispersion's_part_of_PBE0's_value_kJ_per_mol": 13.2}, "the_broken_bond_in_PBE0-D3(BJ)": {"ligand": "acac", "binds": "by 2 of its 2 possible donor atoms", "distances_Å": {"B–O": [1.49, 1.49]}, "sum_of_those_bonds'_orders": 1.5, "ligand's_intrinsic_charge_e": 0.07, "ligand's_Bader_charge_e": -0.78, "electronic_energy_to_part_the_unrelaxed_fragments_kJ_per_mol": 644, "their_relaxation_afterwards_kJ_per_mol": {"the rest": -29, "the ligand": -50}}, "ceilings_on_the_rate": {"method": "A rough ceiling, as no path was searched: the equilibrium constant, times the rate at which the two products would rejoin if every collision of hard spheres 5 Å across did so, and at most kT/h. A barrier to rejoining, a change of spin or the need to line up makes the real rate lower, perhaps by powers of ten. It's the forward rate alone, in the high-pressure limit, so a small molecule at a reactor's pressure can be far slower, and a surface far faster. The rates aren't checked against measurements, and an error of 10 kJ/mol changes one 8-fold at 300 °C. The methods share their entropies, whose error can be tenfold too, and isn't in the spread.", "200 °C": {"log10_of_the_rate_per_s": {"ωB97M-V": -41.5, "PBE0-D3(BJ)": -39.5, "r²SCAN-D4": -37.9, "ωB97M(2)": -41.3, "CCSD(T)": -40.0}, "spread_across_methods_in_powers_of_ten": 3.6, "in_ωB97M-V": {"set_by": "the products' parting", "ΔH_kJ_per_mol": 568, "log10_of_the_prefactor_of_exp(−ΔH/RT)_per_s": 21.2}}, "300 °C": {"log10_of_the_rate_per_s": {"ωB97M-V": -30.6, "PBE0-D3(BJ)": -28.9, "r²SCAN-D4": -27.6, "ωB97M(2)": -30.4, "CCSD(T)": -29.4}, "spread_across_methods_in_powers_of_ten": 3.0, "in_ωB97M-V": {"set_by": "the products' parting", "ΔH_kJ_per_mol": 567, "log10_of_the_prefactor_of_exp(−ΔH/RT)_per_s": 21.1}}, "400 °C": {"log10_of_the_rate_per_s": {"ωB97M-V": -22.9, "PBE0-D3(BJ)": -21.5, "r²SCAN-D4": -20.4, "ωB97M(2)": -22.8, "CCSD(T)": -21.9}, "spread_across_methods_in_powers_of_ten": 2.5, "in_ωB97M-V": {"set_by": "the products' parting", "ΔH_kJ_per_mol": 567, "log10_of_the_prefactor_of_exp(−ΔH/RT)_per_s": 21.1}}}, "species": [{"species": "BCl2(acac)", "name": "(acetylacetonato)dichloroborane", "formula": "C5H7BCl2O2", "spin": "singlet", "starts_relaxed": {"by the learned potential": 24, "by DFT, until clearly higher": 1}, "in_PBE0-D3(BJ)": {"bonds_to_the_centre": [{"ligand": "Cl", "count": 1, "distances_Å": {"B–Cl": 1.812}, "bond_order": 1.0, "relaxed_force_constant_N_per_m": 258, "ligand's_intrinsic_charge_e": -0.2}, {"ligand": "Cl", "count": 1, "distances_Å": {"B–Cl": 1.838}, "bond_order": 0.96, "relaxed_force_constant_N_per_m": 220, "ligand's_intrinsic_charge_e": -0.24}, {"ligand": "acac", "count": 1, "binds": "by 2 of its 2 possible donor atoms", "distances_Å": {"B–O": [1.49, 1.49]}, "sum_of_those_bonds'_orders": 1.5, "ligand's_intrinsic_charge_e": 0.07}], "angles_degrees": {"Cl–B–Cl": [114], "Cl–B–O": [108, 109], "O–B–O": [110]}, "centre's_charge_e": {"intrinsic": 0.37, "Bader": 2.21}, "dipole_moment_D": 7.62, "highest_filled_level_eV": -7.71, "orbital_gap_eV": 5.11, "zero_point_energy_kJ_per_mol": 318.3, "entropy_at_298_K_J_per_mol_K": 426, "strongest_harmonic_infrared_bands_[cm⁻¹,km/mol]": [[832, 248], [886, 310], [1089, 193], [1610, 592], [1636, 393]], "atoms_Å": "B 0.000 0.000 0.000; Cl 1.014 -0.690 1.334; Cl -1.201 1.275 0.557; C 1.482 1.437 -3.122; C 0.627 0.585 -2.263; O 0.897 0.630 -1.010; C -0.376 -0.230 -2.765; C -1.006 -1.112 -1.899; C -1.965 -2.145 -2.355; O -0.772 -1.104 -0.638; H 2.532 1.219 -2.916; H 1.272 1.290 -4.179; H 1.314 2.483 -2.856; H -0.582 -0.259 -3.823; H -2.941 -1.936 -1.910; H -1.648 -3.122 -1.984; H -2.055 -2.168 -3.438"}}, {"species": "BCl2", "name": "boron dichloride", "formula": "BCl2", "spin": "doublet", "⟨S²⟩_in_ωB97M-V": 0.752, "starts_relaxed": {"by the learned potential": 8, "by DFT, until clearly higher": 3}, "in_PBE0-D3(BJ)": {"bonds_to_the_centre": [{"ligand": "Cl", "count": 2, "distances_Å": {"B–Cl": 1.719}, "bond_order": 1.35, "relaxed_force_constant_N_per_m": 373, "ligand's_intrinsic_charge_e": -0.01}], "angles_degrees": {"Cl–B–Cl": [125]}, "centre's_charge_e": {"intrinsic": 0.02, "Bader": 1.42}, "centre's_intrinsic_spin_population": 0.88, "dipole_moment_D": 0.28, "highest_filled_level_eV": -6.45, "orbital_gap_eV": 4.4, "zero_point_energy_kJ_per_mol": 11.9, "entropy_at_298_K_J_per_mol_K": 270, "strongest_harmonic_infrared_bands_[cm⁻¹,km/mol]": [[282, 1], [703, 19], [1008, 388]], "atoms_Å": "B 0.000 0.000 0.000; Cl -1.614 -0.338 0.486; Cl 0.955 -0.980 -1.041"}}, {"species": "acac", "name": "the neutral radical of the acetylacetonato ligand", "formula": "C5H7O2", "smiles": "CC(=O)C=C(C)[O]", "spin": "doublet", "⟨S²⟩_in_ωB97M-V": 0.77}], "run_times": ["search over shapes, conformers and spins, with the learned potential OrbMol-v2, 3 runs (3 to 17 atoms): 9 to 56 s each on 4 vCPUs (AMD EPYC, Intel Xeon).", "PBE0-D3(BJ) relaxations and vibrations, in the DFT code (17 atoms): 137 s on 8 vCPUs (AMD EPYC).", "single points in four functionals, with PBE0's charges and bond orders, in the DFT code (17 atoms): 97 s on 8 vCPUs (AMD EPYC).", "PBE0-D3(BJ) relaxations and vibrations, in the DFT code, 2 runs (3 to 14 atoms): 58 to 62 s each on 4 vCPUs (AMD EPYC, Intel Xeon).", "single points in four functionals, with PBE0's charges and bond orders, in the DFT code, 2 runs (3 to 14 atoms): 13 to 60 s each on 4 vCPUs (AMD EPYC).", "CCSD(T) in a triple-zeta basis, and MP2 in a quadruple-zeta one, in the DFT code, 2 runs (14 to 17 atoms): 330 to 426 s each on 16 vCPUs (AMD EPYC).", "CCSD(T) in a triple-zeta basis, and MP2 in a quadruple-zeta one, in the DFT code (3 atoms): 8 s on 4 vCPUs (AMD EPYC).", "PBE0-D3(BJ) single points of the two unrelaxed fragments, in the DFT code (14 atoms): 15 s on 4 vCPUs (Intel Xeon)."]}